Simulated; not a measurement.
{"formula": "Ba2Pt3SbO12", "space_group": "R-3m", "property": "magnetic ground state among collinear orders", "method": {"name": "r²SCAN", "program": "dft", "known_error": "On oxides and halides that come out as metals without a U in our tests, it told rightly whether a magnet has a net moment or is an antiferromagnet in 25 of 44, and gave moments to 32 of 38 that have no magnetic order. Its competing phases and elements may have used any of our builds. Put on one zero, their energies agreed within 0.13 meV per atom in nine of ten, but about one magnetic run in fifty ended in another state."}, "notes": ["The moments are spins alone, and a site's is that within a sphere whose radius is about 0.4 of its atom's shortest bond.", "A label such as O1 counts that element's sites, in the structure's order.", "The values with spin–orbit coupling rest on a further run, with no atom moved and the spins started along c. All the others leave it out.", "Without a U, r²SCAN can turn an insulating oxide or halide with moments into a metal.", "The magnetic orders were compared without spin–orbit coupling, which is strong on Pt, and can change which is lowest.", "r²SCAN can give a metal moments that are too large, or that the real one lacks, and can choose the wrong order."], "caution": "Some of these results are doubtful; see the notes after them.", "values": {"magnetic_order": "ferromagnetic", "kind_of_order_is_decided_in_this_method": true, "net_moment_μB_per_formula_unit": 3.0, "magnetisation_T": 0.14, "site_moments_μB": {"Pt": 0.3, "O1": 0.23, "O2": 0.05}, "spin_polarisation_at_fermi_level_percent": -99, "whole_band_gap_of_the_insulating_spin_eV": 2.34, "with_spin_orbit": {"sizes_of_spin_moments_μB": {"Pt": 0.25, "O": {"from": 0.05, "to": 0.19}}, "net_spin_moment_μB_per_formula_unit": 2.56}, "without_it_on_the_same_k_points": {"sizes_of_spin_moments_μB": {"Pt": 0.3, "O": {"from": 0.06, "to": 0.22}}, "net_spin_moment_μB_per_formula_unit": 3.0}, "list_of_orders": [{"order": "parallel spins", "energy_meV_per_magnetic_atom": 0}, {"order": "spins opposed in none of the Pt–Pt pairs at 3.51 Å, all at 6.09 Å and none at 6.25 Å (0.3 μB on only 2/3 of the Pt)", "energy_meV_per_magnetic_atom": 12.9}, {"order": "spins opposed in none of the Pt–Pt pairs at 3.51 Å, all at 6.09 Å and half at 6.25 Å (0.3 μB on only 2/3 of the Pt)", "energy_meV_per_magnetic_atom": 12.9}, {"order": "spins opposed in none of the Pt–Pt pairs at 3.51 Å, none at 6.09 Å and all at 6.25 Å", "energy_meV_per_magnetic_atom": 14.3}, {"order": "spins opposed in all of the Pt–Pt pairs at 3.51 Å, none at 6.09 Å and all at 6.25 Å (0.2 μB on only 2/3 of the Pt)", "energy_meV_per_magnetic_atom": 48}]}, "structure": {"cell": {"a": 7.027, "c": 17.727}, "sites": [["Ba", "6c", 0, 0, 0.3751], ["Pt", "9d", 0.5, 0, 0.5], ["Sb", "3a", 0, 0, 0], ["O", "18h", 0.1407, 0.8593, 0.1919], ["O", "18h", 0.1406, 0.8594, 0.9439]], "relaxed_in": "r²SCAN", "starting_structure": "a calculated one from the Alexandria database"}, "ground_state": {"method": "r²SCAN", "program": "dft", "energy_above_hull_meV_per_atom": 78}, "notes_on_the_results": {"notes": ["By their coarse meshes of k-points, the list's energies can be several meV off.", "The polarisation is averaged over about 0.1 eV, and is negative since it favours the minority spin.", "This is the lowest state found from eight collinear starts. The list's distances and energies, per Pt, are from rougher runs with fewer k-points, on the structure relaxed from parallel spins. With the two compared states relaxed and with the full k-points, the best other state lies 6.0 meV per Pt higher. The list leaves out the state without moments, which lies at +84.", "It is a half-metal, with its gap in the majority spin.", "Spin–orbit coupling takes the ground state's density of states at the Fermi level from 0.28 to 0.36 per eV per atom."]}}